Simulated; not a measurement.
{"formula": "Ag2Co3F8", "space_group": "C2/m", "property": "Bader charges", "method": {"name": "r²SCAN+U (U = 2.3 eV on Co), with Bader's analysis of the density", "program": "our DFT code", "known_error": "In our tests on over 100 crystals, our DFT code's and VASP's mean charges of an element differed by 0.01 e in the median, and by about 0.3 e at most, in perchlorates, where our DFT code's match a calculation with all the electrons."}, "notes": ["A Bader charge is not an oxidation state: in a salt it's usually smaller, and in an alloy it also counts how the atoms share the space.", "Our own script averages the atoms' charges, and gives any maximum of the density on a bond between two like atoms of a non-metal or metalloid to those atoms.", "The remaining notes are on the crystal's structure and ground state.", "In our tests on five chlorides and bromides, the gap in r²SCAN with a U was up to 1.5 eV too narrow. We have tested no fluoride, whose gap may be several eV too narrow.", "r²SCAN+U can choose the wrong magnetic order, or give one to a crystal that really has none."], "caution": "The crystal's structure or ground state is in some doubt; see the notes after the results.", "values": {"mean_charges_e": {"Ag": 0.79, "Co": 1.53, "F": -0.77}, "mean_basin_volumes_Å3": {"Ag": 19.9, "Co": 9.2, "F": 14.0}}, "structure": {"cell": {"a": 10.75, "b": 6.272, "c": 5.4, "beta": 93.64}, "sites": [["Ag", "4i", 0.2811, 0, 0.9797], ["Co", "2a", 0, 0, 0], ["Co", "4h", 0, 0.2548, 0.5], ["F", "4i", 0.0975, 0, 0.6758], ["F", "4i", 0.3969, 0, 0.3561], ["F", "8j", 0.0978, 0.226, 0.1914]], "relaxed_in": "r²SCAN+U (U = 2.3 eV on Co)", "starting_structure": "a calculated one from the Alexandria database"}, "ground_state": {"method": "r²SCAN+U", "program": "our DFT code", "energy_above_hull_meV_per_atom": 62, "magnetic_order": "ferromagnetic", "kind_of_order_is_decided_in_this_method": false}, "notes_on_the_results": {"notes": ["The remaining notes are on the crystal's structure and ground state.", "The magnetic order is undecided, since the lowest states are too close to rank with confidence.", "The gap depends on the order: in r²SCAN+U and on the same k-points, another state, with opposed spins and no net moment, has a gap that is 0.08 eV wider."]}, "run_times": {"this_property": ["Our DFT code, r²SCAN+U single point with Bader charges (13 atoms, 216 k-points, spin-polarised): 34 s on 16 vCPUs (AMD EPYC)."]}}